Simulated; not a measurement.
{"formula": "ZrPtAuZn", "space_group": "F-43m", "property": "Bader charges", "method": {"name": "r²SCAN, with Bader's analysis of the density", "program": "our DFT code", "known_error": "In our tests on over 100 crystals, our DFT code's and VASP's mean charges of an element differed by 0.01 e in the median, and by about 0.3 e at most, in perchlorates, where our DFT code's match a calculation with all the electrons."}, "notes": ["A Bader charge is not an oxidation state: in a salt it's usually smaller, and in an alloy it also counts how the atoms share the space.", "Our own script averages the atoms' charges, and gives any maximum of the density on a bond between two like atoms of a non-metal or metalloid to those atoms.", "Electrons between the atoms, as in an electride, count as an atom's unless the density has a maximum there.", "The values leave out spin–orbit coupling."], "structure": {"cell": {"a": 6.502}, "sites": [["Zr", "4a", 0, 0, 0], ["Pt", "4c", 0.25, 0.25, 0.25], ["Au", "4d", 0.75, 0.75, 0.75], ["Zn", "4b", 0.5, 0.5, 0.5]], "relaxed_in": "r²SCAN", "starting_structure": "a calculated one from the Open Quantum Materials Database"}, "values": {"mean_charges_e": {"Zr": 1.85, "Pt": -1.3, "Au": -0.98, "Zn": 0.43}, "mean_basin_volumes_Å3": {"Zr": 12.6, "Pt": 22.4, "Au": 21.3, "Zn": 12.5}}, "ground_state": {"method": "r²SCAN", "program": "our DFT code", "energy_above_hull_meV_per_atom": 81, "magnetic_order": "none"}, "run_times": {"this_property": ["Our DFT code, r²SCAN single point with Bader charges (4 atoms, 15×15×15 k-mesh): 13 s on 4 vCPUs (AMD EPYC)."]}}